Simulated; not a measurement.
{"formula": "Ti8Rh7Al15", "space_group": "Imm2", "property": "Bader charges", "method": {"name": "r²SCAN, with Bader's analysis of the density", "program": "our DFT code", "known_error": "In our tests on over 100 crystals, our DFT code's and VASP's mean charges of an element differed by 0.01 e in the median, and by about 0.3 e at most, in perchlorates, where our DFT code's match a calculation with all the electrons."}, "notes": ["Sites are numbered by element in the order of the structure's list, and are given only where an element's atoms differ by 0.05 e or more.", "A Bader charge is not an oxidation state: in a salt it's usually smaller, and in an alloy it also counts how the atoms share the space.", "Our own script averages the atoms' charges, and gives any maximum of the density on a bond between two like atoms of a non-metal or metalloid to those atoms.", "Electrons between the atoms, as in an electride, count as an atom's unless the density has a maximum there."], "values": {"mean_charges_e": {"Ti": 1.2, "Rh": -3.99, "Al": 1.22}, "charges_of_unlike_sites_e": {"Ti1": 1.15, "Ti2": 1.17, "Ti3": 1.33, "Ti4": 1.16, "Rh1": -3.56, "Rh2": -3.76, "Rh3": -4.32, "Rh4": -4.07, "Al1": -1.19, "Al2": 1.43, "Al3": 1.33, "Al4": 1.34, "Al5": 1.58, "Al6": 1.5, "Al7": 1.28, "Al8": 1.31}, "mean_basin_volumes_Å3": {"Ti": 11.2, "Rh": 31.0, "Al": 9.5}}, "structure": {"cell": {"a": 8.579, "b": 8.611, "c": 12.15}, "sites": [["Ti", "2a", 0, 0, 0], ["Ti", "2a", 0, 0, 0.4258], ["Ti", "4c", 0.2435, 0, 0.5972], ["Ti", "8e", 0.214, 0.2126, 0.2219], ["Rh", "2a", 0, 0, 0.7166], ["Rh", "2b", 0, 0.5, 0.2151], ["Rh", "2b", 0, 0.5, 0.7173], ["Rh", "8e", 0.2501, 0.2483, 0.4679], ["Al", "2a", 0, 0, 0.2135], ["Al", "4c", 0.2438, 0, 0.8395], ["Al", "4c", 0.3067, 0, 0.0636], ["Al", "4c", 0.311, 0, 0.3721], ["Al", "4d", 0, 0.2423, 0.8395], ["Al", "4d", 0, 0.2439, 0.596], ["Al", "4d", 0, 0.3028, 0.0649], ["Al", "4d", 0, 0.3116, 0.3727]], "relaxed_in": "r²SCAN", "starting_structure": "a calculated one from the Materials Project"}, "ground_state": {"method": "r²SCAN", "program": "our DFT code", "energy_above_hull_meV_per_atom": 0, "magnetic_order": "none"}, "run_times": {"this_property": ["Our DFT code, r²SCAN single point with Bader charges (30 atoms, 192 k-points): 45 s on 16 vCPUs (AMD EPYC)."]}}